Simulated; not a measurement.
{"formula": "La4SiO8", "space_group": "Pnma", "property": "point defect", "of": {"defect": "Si vacancy"}, "method": {"name": "r²SCAN supercell at one k-point, searched from several starting structures in PBEsol, corrected for its size, and set against HSE06's band edges", "program": "VASP 6.6.1, with our DFT code for the band edges and the permittivity, and pydefect 0.10.1 for the correction"}, "notes": ["Charges from +2 to −4 were calculated, in a supercell of 104 atoms whose images lie 9.6 Å apart. There, at one mean-value k-point, away from Γ, VASP relaxed 55 defect structures with PBEsol, and then, with r²SCAN, the best at each charge that the defect held. A relaxation stops, often at its first step in the second functional, once it is predicted to gain under 4 meV more in the first or 8 meV in the second, and that gain is counted. One that runs out of steps may have up to 50 meV left. The size correction (after Kumagai and Oba) uses a static permittivity of 15.2 to 19.7 by axis.", "Only the nearest neighbours are listed, so longer bonds may be left out.", "The remaining notes are on the crystal's structure and ground state.", "The gap in r²SCAN is typically 20 to 30% too narrow, by our tests."], "caution": "Some of these results are doubtful; see the notes after them.", "values": {"stable_charges": null, "transition_levels": null, "formation_energy_with_fermi_level_at_valence_band_top_eV": null, "formation_energy_with_fermi_level_in_mid_gap_eV": null}, "structure": {"cell": {"a": 18.127, "b": 7.642, "c": 5.795}, "sites": [["La", "4c", 0.0095, 0.25, 0.0124], ["La", "4c", 0.2185, 0.25, 0.0275], ["La", "8d", 0.1053, 0.0085, 0.514], ["Si", "4c", 0.3082, 0.25, 0.4927], ["O", "4c", 0.1166, 0.25, 0.2592], ["O", "4c", 0.1246, 0.25, 0.7688], ["O", "4c", 0.3386, 0.25, 0.7605], ["O", "4c", 0.3764, 0.25, 0.3014], ["O", "8d", 0.0043, 0.5148, 0.26], ["O", "8d", 0.2409, 0.5747, 0.9328]], "relaxed_in": "r²SCAN", "starting_structure": "a guess, made by putting other elements into another crystal's structure, and relaxing or resizing it with learned potentials"}, "ground_state": {"method": "r²SCAN", "program": "our DFT code", "energy_above_hull_meV_per_atom": 0, "magnetic_order": "none"}, "notes_on_the_results": {"notes": ["The band edges are HSE06's, by our DFT code, 5.7 eV apart. Aligned by the mean electrostatic potential, HSE06's valence-band top lies 0.66 eV below r²SCAN's, and its conduction-band bottom 0.48 eV above r²SCAN's, whose gap is 4.56 eV with the supercell's settings. Unless it is said below, a deep level stays put while those edges move, so its depth changes by that edge's shift.", "The defect's levels aren't settled, since at a charge of +2 and −2 a run didn't finish or didn't settle.", "The study goes on without counting those runs of the defect, so none of the numbers below is settled. As the Fermi level rises through the gap, the defect's charge goes from +2 to +1, then 0, then −2, then −4. (+2/+1) lies 0.51 eV above the valence-band top and 5.19 eV below the conduction-band bottom. (+1/0) lies 0.99 eV above the valence-band top and 4.71 eV below the conduction-band bottom. (0/−2) lies 1.73 eV above the valence-band top and 3.98 eV below the conduction-band bottom. It takes more than one electron at once, but there the charge −1 lies 0.01 eV higher, so near that a negative U isn't shown. (−2/−4) lies 2.13 eV above the valence-band top and 3.57 eV below the conduction-band bottom. It takes more than one electron at once (negative U), and there the charge −3 lies 0.14 eV higher.", "At a charge of −4, its 4 nearest O (at first 1.65 Å away) move by 0.4 to 0.7 Å outwards. At a charge of −2, one O atom nearby moves 1.3 Å, and then has 1 O at 1.48 Å, while 2 other O atoms move 0.7 Å away from the site. At a charge of 0, one O atom nearby moves 1.6 Å, into the empty site, and then has 2 O at 1.46 Å. At a charge of +1, with one unpaired electron and 89% of the atoms' spin on four O, one O atom nearby moves 1.7 Å, into the empty site, and then has 2 O at 1.40 Å. At a charge of +2, one O atom nearby moves 2.5 Å, into the empty site, and then has 1 O at 1.36 Å, and 4 atoms have between them formed 2 O–O bonds of 1.37 Å.", "Formation energy, not settled: 0.20 eV with the Fermi level in mid-gap (2.40 eV at the valence-band top and −11.20 eV at the conduction-band bottom), under the conditions of growth that favour the defect most, with a chemical potential, counted from the element at 0 K, of −8.23 eV for Si, in equilibrium with O₂ gas at 1000 K and 1 bar and solid La₂O₃ from the Materials Project. Under the conditions that favour it least, it costs 7.98 eV more. Where the energy is below zero, the defect would form until it had moved the Fermi level.", "At a charge of −2 the defect can capture an electron from the conduction-band bottom, which frees 3.44 eV. Its luminescence isn't settled, since its levels aren't, so these numbers are only for information. The atoms then move, by 7.7 amu^½ Å in mass-weighted distance, and give 3.36 eV to phonons, so the emission peaks at 0.08 eV. Of that relaxation, 0.05 eV is the correction for the cell's size, mostly for the ions' polarisation beyond it. The motion and its forces are only those within the cell. By the forces that set off that motion, the phonons' mean energy is 22 meV, and so the Huang–Rhys factor is 155. That makes the band 0.64 eV wide at half its height in the cold, and 1.01 eV at 300 K. The two states' parabolas cross 0.00 eV up, which is the classical barrier to capture without light. Any error in HSE06's gap passes into these energies. This capture is at the level (−2/−3), 2.26 eV above the valence-band top and 3.44 eV below the conduction-band bottom. That isn't among the levels above, since the state at a charge of −3 misses being stable by 0.14 eV where it comes nearest. In that state, with one unpaired electron and 79% of the atoms' spin on one O, its 4 nearest O (at first 1.65 Å away) move about 0.55 Å outwards.", "At a charge of +2 and −2 at least one starting structure didn't settle, or rearranged the whole cell, and is left out. At a charge of −2 or above, the vacancy's holes can bond the anions around it in many ways. So further starting structures brought those anions together, or moved one towards the empty site. The most promising new structures, if any, were also relaxed in r²SCAN, and count where it finds them clearly lower. A still lower one isn't ruled out. Much of the conduction-band bottom lies on La, whose 4f levels r²SCAN misplaces, so the defect's levels are less sure than usual."], "on_the_method": {"known_error": "This sort of defect wasn't checked systematically, but donors' levels deeper than 0.1 eV were 0.4 eV from measured ones on average, and anion vacancies' 0.6 eV; formation energies were 0.5 eV off for Schottky and Frenkel pairs, nearly all in halides, and a like calculation of neutral oxygen vacancies was 0.8 eV off."}}, "run_times": {"this_property": ["Our DFT code, r²SCAN single point (52 atoms, 12 k-points): 14 s on 4 vCPUs (AMD EPYC).", "Our DFT code, HSE06 single point with band energies (52 atoms, 8 k-points, bands at 2 k-points): 5.4 min on 32 vCPUs (AMD EPYC).", "Our DFT code, r²SCAN single point with band energies (52 atoms, 30 k-points, bands at 4 k-points): 11 s on 16 vCPUs (AMD EPYC).", "Our DFT code, r²SCAN DFPT Γ-point phonons, permittivity and Born charges with their ground state (52 atoms, 12 k-points, further k-points of its own for the field's response): 3.9 min on 16 vCPUs (Intel Xeon).", "pydefect, finite-size charge corrections, 46 runs: 2 to 4 s each on 4 vCPUs, summing to 2.1 min.", "Its runs, timed or not, include those on the perfect crystal, and any on an element, but not those behind its hull of competing phases."]}}